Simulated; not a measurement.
{"formula": "SrRh2SnSb", "space_group": "P4/nmm", "property": "magnetic ground state among collinear orders", "method": {"name": "r²SCAN", "program": "dft", "known_error": "On metals with no moment on V to Ni or in an f shell in our tests, it told rightly whether a magnet has a net moment or is an antiferromagnet in 4 of 7, gave moments to 7 of 18 that have no magnetic order, and made weak magnets' moments several times too large. Its competing phases and elements may have used any of our builds. Put on one zero, their energies agreed within 0.13 meV per atom in nine of ten, but about one magnetic run in fifty ended in another state."}, "notes": ["The values leave out spin–orbit coupling."], "values": {"magnetic_order": "none", "kind_of_order_is_decided_in_this_method": true, "net_moment_μB_per_formula_unit": 0.0}, "structure": {"origin_choice": 2, "cell": {"a": 4.612, "c": 10.463}, "sites": [["Sr", "2c", 0.25, 0.25, 0.2479], ["Rh", "2a", 0.75, 0.25, 0], ["Rh", "2c", 0.25, 0.25, 0.6202], ["Sn", "2c", 0.25, 0.25, 0.8746], ["Sb", "2b", 0.75, 0.25, 0.5]], "relaxed_in": "r²SCAN", "starting_structure": "a calculated one from the Open Quantum Materials Database"}, "ground_state": {"method": "r²SCAN", "program": "dft", "energy_above_hull_meV_per_atom": 39}, "notes_on_the_results": {"notes": ["The crystal lies 39 meV per atom above another structure of this formula, one from OQMD in space group P4/nmm too but with its atoms arranged differently.", "No lower state came from starting with parallel or opposed spins. The first, coarse run had moments, which died in the relaxation."]}}